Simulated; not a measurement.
{"formula": "MgMoNi14", "space_group": "P4/mmm", "property": "plasma frequency and Fermi velocity", "method": {"name": "r²SCAN", "program": "The DFT code and BoltzTraP2 26.3.1", "known_error": "In our tests on 28 metals, its plasma frequencies missed the measured ones by 13% in the median and were mostly too high, most of all in the magnets Fe and FeSn, at 1.7 and 2.6 times the measured."}, "notes": ["BoltzTraP2 interpolated the bands from 4914 irreducible k-points. The sums over the Fermi surface are at 300 K, without spin–orbit coupling. The plasma frequency is Drude's, unscreened. All electrons are taken to have one mean free path λ, which isn't calculated. Correlations that make electrons heavier are left out.", "These are the figures of the magnetic order that is given, and can change much with that order.", "The remaining notes are on the crystal's structure and ground state.", "r²SCAN can give a metal moments that are too large, or that the real one lacks, and can choose the wrong order."], "values": {"plasma_frequency_eV": 3.04, "rms_fermi_velocity_1e5_m_per_s": 2.07, "resistivity_times_mean_free_path_1e-16_ohm_m2": 14.9, "lowest_plasma_frequency_eV": 2.21, "highest_plasma_frequency_eV": 3.38, "resistivity_times_mean_free_path_along_best_axis_1e-16_ohm_m2": 12.8, "resistivity_times_mean_free_path_along_worst_axis_1e-16_ohm_m2": 21.9, "spin_polarisation_of_current_percent": 30}, "structure": {"cell": {"a": 5.001, "c": 7.072}, "sites": [["Mg", "1a", 0, 0, 0], ["Mo", "1c", 0.5, 0.5, 0], ["Ni", "1b", 0, 0, 0.5], ["Ni", "1d", 0.5, 0.5, 0.5], ["Ni", "2e", 0, 0.5, 0.5], ["Ni", "2f", 0, 0.5, 0], ["Ni", "8r", 0.2523, 0.2523, 0.2586]], "relaxed_in": "r²SCAN", "starting_structure": "a calculated one from the Alexandria database"}, "ground_state": {"method": "r²SCAN", "program": "dft", "energy_above_hull_meV_per_atom": 39, "magnetic_order": "ferromagnetic"}, "notes_on_the_results": {"notes": ["The plasma frequency is 3.38 eV in the ab plane and 2.21 along c, with a root mean square of 3.04.", "The resistivity times λ is 12.8 × 10⁻¹⁶ Ω m² in the ab plane and 21.9 along c, with a harmonic mean of 14.9.", "The mean plasma frequency is 2.45 eV for the majority spin and 1.80 eV for the minority spin, which add in squares. In these sums the two spins have 0.10 and 0.81 states per eV and atom, with root-mean-square velocities of 4.95 and 1.30 × 10⁵ m/s. With one relaxation time, the current's spin polarisation is 30%, in favour of the majority spin."]}, "run_times": {"this_property": ["r²SCAN single point with band energies, 41 runs (16 atoms, 1,176 k-points, spin-polarised): from 43 s (bands at 259 k-points) to 3.2 min (bands at 275 k-points) on 16 vCPUs, summing to 66 min.", "BoltzTraP2, band interpolation and Boltzmann transport, 5 runs (16 atoms, 25 bands): from 7 s (50 irreducible k-points) to 28 s (1,810 irreducible k-points) on 4 vCPUs, summing to 63 s.", "BoltzTraP2, band interpolation and Boltzmann transport (16 atoms, 25 bands, 4,914 irreducible k-points): 2.1 min on 32 vCPUs (Intel Xeon).", "Together these used 19 vCPU-hours."]}}